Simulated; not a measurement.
{"material": "amorphous As₃₉Se₄₈Te₁₃", "family": "infrared chalcogenide glasses", "design": {"base": "Se", "second": "As", "second_percent": 39, "third": "Te", "third_percent": 13, "fourth": null, "fourth_percent": 0}, "nominal_atomic_percent": {"As": 39.0, "Se": 48.0, "Te": 13.0}, "method": "One cell of this glass, which learned potentials quenched from the melt and DFT then relaxed. One cell's values scatter about the glass's. The melts were cooled under a load, which was chosen to bring six trial glasses near their measured densities. So fast a quench leaves more disorder than a real glass has, and the composition may really crystallise or unmix. VASP then calculated the cells in r²SCAN+rVV10 at one k-point, without spin. A cell counts as relaxed if no force is over 0.15 eV/Å. A learned potential proposes how the ions follow a strain or a field, and directions in which it slides are pinned. That can leave one cell's modulus a fifth too high. The moduli are Voigt's averages, an upper bound. Neighbours are counted within 0.4 Å of the sum of their covalent radii but not across four-membered rings, and their means are over the atoms. The mean bond length averages each kind of bond's median. The formation energy is from the elements' crystals and molecules, whose runs had their own cutoff and k-meshes, with no correction. The electrons' responses are plain r²SCAN's. The spectrum is of independent electrons on a finer mesh, with the empty bands raised by HSE06's shift. Tauc's line is fitted where α is 100,000 to 400,000 per cm. The index is at 1550 nm, from that spectrum alone. The index leaves out the defects' absorption, below the Tauc gap or under 0.25 eV in r²SCAN. A nearly gapless cell's index can be a fifth from the others'.", "check_against_measurements": {"summary": "Against measurements on chalcogenide films and glasses, this method's mean error, and its root-mean-square error in a change, were: density 3% low and 4% (32 cases, and 1 with no value); Young's modulus 14% low and 20% (32 cases); index 7% high and 11% (18 cases); dielectric constant κ 4% high and 24% (8 cases, and 2 with no value); Tauc gap 22% low and 29% (27 cases). Over amorphous materials of all sorts, they were 1% high and 2% for 50 bond lengths, and 1% high and 13% for 53 coordination numbers. Between like materials the Tauc gap did no better than predicting no change. There were too few cases to judge dielectric constant κ. No formation energy or thermal conductivity was compared.", "properties": {"density": {"bar": "met", "least_change_taken_as_resolved": "10%"}, "Young's modulus": {"bar": "missed, with an error in a change of 20%, against a bar of 13% and 44% for predicting no change", "least_change_taken_as_resolved": "22%"}, "refractive index": {"bar": "missed, with an error in a change of 11%, against a bar of 3.5% and 22% for predicting no change", "least_change_taken_as_resolved": "13%"}, "mean bond length": {"bar": "missed, with an error in a change of 2.7% among films, against a bar of 2% and 22% for predicting no change", "least_change_taken_as_resolved": "4%"}, "mean coordination number": {"bar": "missed, with an error in a change of 13% (15% among films), against a bar of 10% and 69% for predicting no change", "least_change_taken_as_resolved": "17%"}}, "failed": {"Tauc gap, between like materials": "an error in a change of 29%, against a bar of 9% and 24% for predicting no change"}}, "atoms_in_the_cell": {"As": 40, "Se": 49, "Te": 13}, "density_g_per_cm3": 4.66, "youngs_modulus_gpa": 18.518, "mean_coordination": 2.412, "mean_bond_length_angstrom": 2.477, "formation_energy_ev_per_atom": -0.005, "static_dielectric_constant": 13.602, "refractive_index": 3.139, "tauc_gap_ev": 1.314, "bulk_modulus_gpa": 14.019, "shear_modulus_gpa": 7.235, "electronic_dielectric_constant": 9.237, "hse06_gap_between_levels_at_gamma_ev": 1.421, "failures": [], "structure_from_the_learned_potential": {"cubic_cell_side_angstrom": 14.501, "positions_angstrom": {"As": [[10.913, 1.954, 2.33], [14.095, 9.333, 0.745], [2.054, 13.496, 12.958], [12.379, 3.941, 2.333], [11.891, 5.963, 12.461], [9.724, 13.686, 8.296], [1.866, 4.115, 9.962], [3.148, 3.378, 2.798], [10.981, 10.539, 2.146], [0.091, 0.763, 8.974], [9.154, 10.757, 10.553], [5.418, 12.327, 11.9], [10.474, 10.409, 7.081], [9.233, 6.648, 10.549], [2.881, 8.674, 0.31], [4.807, 0.268, 11.585], [1.767, 5.788, 5.962], [3.683, 1.931, 8.586], [2.664, 8.011, 9.556], [7.851, 8.973, 4.036], [8.924, 14.477, 0.495], [12.856, 1.113, 13.921], [9.88, 14.35, 4.92], [1.967, 5.583, 2.429], [2.852, 9.455, 6.314], [7.133, 8.985, 7.923], [11.05, 7.449, 1.931], [8.43, 12.322, 13.821], [10.964, 2.283, 7.621], [13.172, 9.106, 4.626], [5.824, 12.795, 4.419], [6.742, 3.358, 6.955], [6.742, 1.171, 0.071], [5.942, 6.04, 9.56], [5.013, 5.833, 11.859], [12.87, 4.976, 10.382], [1.46, 1.38, 0.727], [6.551, 4.155, 2.456], [2.644, 12.794, 4.744], [0.832, 2.029, 10.994]], "Se": [[12.659, 11.322, 3.675], [11.118, 7.853, 4.354], [9.712, 4.971, 12.239], [11.404, 13.419, 6.575], [11.233, 11.183, 9.244], [13.262, 3.089, 7.479], [13.309, 7.072, 1.314], [14.394, 5.3, 4.622], [0.917, 8.559, 13.399], [9.389, 8.243, 7.624], [1.166, 1.963, 3.031], [12.69, 9.484, 6.956], [1.902, 0.788, 7.386], [3.858, 6.261, 8.379], [6.019, 12.532, 14.201], [1.063, 7.963, 6.943], [6.336, 9.765, 5.719], [10.685, 0.978, 9.613], [8.75, 12.957, 11.478], [3.26, 6.536, 4.238], [13.761, 11.946, 11.222], [3.447, 2.762, 0.494], [14.483, 12.466, 13.474], [4.399, 13.051, 6.367], [3.219, 11.469, 12.418], [3.915, 7.968, 11.694], [6.429, 5.5, 5.9], [11.322, 7.808, 10.833], [13.064, 2.717, 11.26], [0.511, 5.793, 11.055], [11.431, 11.935, 0.253], [3.444, 4.021, 11.779], [6.87, 1.373, 12.172], [7.534, 3.517, 0.364], [1.545, 9.312, 2.223], [1.246, 11.204, 5.861], [5.284, 0.202, 3.033], [4.471, 2.556, 6.448], [4.115, 11.471, 3.314], [7.501, 11.214, 8.776], [5.224, 0.131, 9.229], [10.344, 5.13, 1.782], [2.42, 13.654, 0.864], [5.932, 8.462, 2.662], [3.442, 6.321, 0.684], [6.347, 3.707, 9.366], [8.254, 0.31, 6.631], [11.109, 1.927, 4.71], [3.667, 9.991, 8.565]], "Te": [[9.09, 8.436, 14.189], [1.02, 12.883, 9.661], [12.79, 0.196, 1.873], [7.51, 8.27, 11.93], [7.102, 1.877, 3.832], [9.888, 4.594, 8.058], [13.319, 3.713, 14.396], [8.654, 11.399, 3.103], [6.845, 6.921, 0.861], [11.438, 9.956, 12.991], [8.398, 5.09, 4.244], [10.28, 1.346, 13.274], [12.331, 5.254, 6.381]]}}, "structure_relaxed_by_dft": {"cubic_cell_side_angstrom": 14.482, "positions_angstrom": {"As": [[11.181, 1.85, 2.459], [13.904, 9.353, 0.826], [2.005, 13.508, 12.752], [12.586, 3.919, 2.327], [11.88, 5.919, 12.532], [9.526, 13.902, 8.351], [1.906, 4.0, 10.004], [2.936, 3.657, 3.023], [10.935, 10.554, 2.165], [0.113, 0.68, 8.954], [8.732, 10.618, 10.483], [5.445, 12.231, 12.007], [10.397, 10.499, 7.175], [9.421, 6.458, 10.295], [2.641, 8.712, 0.093], [4.853, 0.177, 11.575], [2.149, 5.825, 5.946], [3.69, 1.756, 8.626], [2.643, 7.859, 9.58], [7.767, 9.091, 3.57], [9.035, 14.399, 0.461], [12.937, 1.09, 13.746], [10.488, 14.022, 5.015], [1.742, 5.812, 2.408], [2.763, 9.362, 6.384], [6.913, 8.998, 7.705], [11.048, 7.39, 2.14], [8.394, 12.178, 13.941], [10.573, 2.72, 7.526], [13.012, 9.114, 4.757], [5.79, 12.697, 4.335], [6.723, 3.359, 6.922], [6.847, 1.128, 0.064], [6.037, 6.099, 9.625], [5.062, 5.73, 11.895], [13.009, 4.989, 10.526], [1.871, 1.709, 0.476], [6.572, 3.935, 2.379], [2.57, 12.765, 4.789], [0.861, 1.897, 10.997]], "Se": [[12.552, 11.348, 3.782], [10.915, 7.916, 4.541], [9.857, 4.726, 11.943], [11.574, 13.424, 7.104], [10.885, 11.129, 9.457], [12.978, 3.068, 7.658], [13.4, 7.162, 1.896], [0.306, 4.677, 4.916], [0.542, 8.605, 13.332], [9.212, 8.363, 7.626], [1.129, 2.045, 2.757], [12.578, 9.506, 7.114], [1.91, 0.719, 7.342], [3.925, 6.142, 8.456], [5.982, 12.62, 14.304], [0.986, 7.782, 6.925], [6.206, 9.479, 5.4], [9.956, 1.517, 9.486], [8.618, 12.778, 11.555], [3.169, 6.901, 4.037], [13.565, 12.023, 11.26], [3.933, 2.972, 0.933], [14.456, 12.5, 13.489], [4.41, 12.85, 6.353], [3.192, 11.446, 12.413], [3.882, 7.835, 11.75], [6.319, 5.452, 5.815], [11.441, 7.688, 10.694], [13.057, 2.567, 11.142], [0.679, 5.57, 11.371], [11.426, 11.93, 0.248], [3.591, 3.848, 11.751], [6.904, 1.315, 12.133], [7.843, 3.413, 0.405], [1.493, 9.576, 2.055], [1.179, 11.117, 5.852], [5.262, 0.215, 3.077], [4.452, 2.556, 6.522], [3.975, 11.57, 3.184], [7.219, 11.229, 8.672], [5.246, 14.441, 9.223], [10.45, 5.061, 1.896], [2.671, 13.918, 0.572], [5.815, 8.876, 2.12], [3.089, 6.352, 0.511], [6.544, 3.783, 9.363], [8.462, 0.101, 6.266], [11.782, 1.562, 4.777], [3.527, 9.928, 8.646]], "Te": [[9.419, 8.433, 14.199], [0.845, 12.699, 9.598], [12.96, 0.126, 1.694], [7.111, 8.6, 12.618], [7.109, 1.867, 3.892], [9.843, 5.232, 7.859], [13.301, 3.697, 14.303], [8.62, 11.576, 3.012], [6.58, 7.117, 0.454], [11.451, 9.911, 12.988], [8.304, 5.153, 4.137], [10.389, 1.056, 13.038], [12.61, 5.285, 6.35]]}}, "run_times": ["melt and quench on a learned NEP in LAMMPS, and an anneal on PET-MAD-S 1.6, 6 runs (98 to 102 atoms): 1,443 to 1,815 s each on 4 vCPUs (AMD EPYC).", "r²SCAN+rVV10 relaxation in VASP, 6 runs (98 to 102 atoms): 626 to 2,732 s each on 16 vCPUs (AMD EPYC, Intel Xeon).", "r²SCAN response to a field in VASP, 4 runs (98 to 102 atoms): 1,157 to 2,271 s each on 16 vCPUs (AMD EPYC, Intel Xeon).", "r²SCAN+rVV10 force constants in VASP, 4 runs (98 to 102 atoms): 643 to 824 s each on 16 vCPUs (AMD EPYC).", "r²SCAN+rVV10 elastic constants in VASP, 6 runs (98 to 102 atoms): 636 to 1,210 s each on 16 vCPUs (AMD EPYC, Intel Xeon).", "HSE06 levels in VASP, 4 runs (98 to 102 atoms): 151 to 249 s each on 16 vCPUs (AMD EPYC).", "r²SCAN optical spectrum in VASP, 4 runs (98 to 102 atoms): 483 to 1,073 s each on 16 vCPUs (AMD EPYC, Intel Xeon)."]}